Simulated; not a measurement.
{"formula": "C7H6N2O2S", "space_group": "Pna2_1", "property": "band gap", "method": {"name": "HSE06, without phonons or spin–orbit coupling, but for the values that name the coupling", "program": "dft", "known_error": ""}, "values": {"band_gap_eV": 2.43, "gap_type": "direct", "valence_top_at": "Γ", "conduction_bottom_at": "Γ", "least_direct_gap_eV": 2.43, "band_gap_with_spin_orbit_eV": 2.43}, "structure": {"cell": {"a": 8.966, "b": 12.33, "c": 7.088}, "sites": [["C", "4a", 0.0183, 0.1885, 0], ["C", "4a", 0.1007, 0.8481, 0.3668], ["C", "4a", 0.1018, 0.8, 0.1888], ["C", "4a", 0.1817, 0.4033, 0.5973], ["C", "4a", 0.1791, 0.4515, 0.7733], ["C", "4a", 0.2121, 0.9245, 0.4051], ["C", "4a", 0.2087, 0.8271, 0.0553], ["H", "4a", 0.0176, 0.7399, 0.156], ["H", "4a", 0.0982, 0.4248, 0.4935], ["H", "4a", 0.0946, 0.5101, 0.8103], ["H", "4a", 0.1595, 0.0789, 0.886], ["H", "4a", 0.2406, 0.1666, 0.0521], ["H", "4a", 0.2059, 0.7889, 0.9177], ["O", "4a", 0.1123, 0.9657, 0.6956], ["O", "4a", 0.1777, 0.5402, 0.1202], ["N", "4a", 0.1485, 0.1414, 0.9786], ["N", "4a", 0.2165, 0.9804, 0.5847], ["S", "4a", 0.0141, 0.7075, 0.6461]], "relaxed_in": "r²SCAN+rVV10", "starting_structure": "a measured one from the Crystallography Open Database"}, "ground_state": {"method": "r²SCAN+rVV10", "program": "dft", "energy_above_hull_meV_per_atom": 387, "band_gap_eV": 1.57, "magnetic_order": "none"}, "notes_on_the_results": {"notes": ["Spin–orbit coupling doesn't change the gap in r²SCAN on this structure, and so is taken not to change HSE06's.", "The remaining notes are on the crystal's structure and ground state.", "Its volume ends 6% smaller than in the measured structure from which it began. The calculation leaves out thermal and zero-point expansion."]}, "run_times": {"this_property": ["HSE06 single point with band energies (72 atoms, 18 k-points, bands at 6 k-points): 68 s on 32 vCPUs (Intel Xeon).", "r²SCAN single point, 2 runs (72 atoms): 9 s (18 k-points) and 19 s (48 k-points) on 16 vCPUs (AMD EPYC).", "r²SCAN single point with band energies, 2 runs (72 atoms, 18 k-points): 29 s (bands at 9 k-points) and 59 s (bands at 44 k-points) on 16 vCPUs (Intel Xeon).", "r²SCAN+SOC single point with band energies (72 atoms, 18 k-points, with a search for the band edges over many further k-points): 3.8 min on 16 vCPUs (AMD EPYC).", "Together these used 2.1 vCPU-hours.", "Of these, the runs added for a study of the band edges with spin–orbit coupling (methods run: r²SCAN, r²SCAN+SOC) used 91 vCPU-minutes.", "A calculation may also rest on runs that weren't added for it."]}}